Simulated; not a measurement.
{"formula": "K2Pb2TeS2", "space_group": "C2/m", "property": "spin–orbit splittings at the band edges", "method": {"name": "r²SCAN with spin–orbit coupling", "program": "dft", "known_error": "In our tests on 11 semiconductors with no atom heavier than tellurium, r²SCAN's split-off energies were typically 5% under the measured ones (in Carrier and Wei, arXiv:cond-mat/0403409), while its gaps are usually too narrow, and its spin splittings have had only one test against measurement (Sakano et al., arXiv:1205.3005)."}, "notes": ["The bands, and so the gap, were made self-consistent with spin–orbit coupling, with no atom moved.", "The crystal has an inversion, which with time reversal keeps every level twofold, so no band's spins are split.", "The ground state's gap with the coupling is from another run, whose band edges were sought in another way.", "Coordinates of k are in the reciprocal axes of the conventional cell.", "The remaining notes are on the crystal's structure and ground state.", "The ground state's two gaps alone don't show whether spin–orbit coupling has inverted the bands.", "Without spin–orbit coupling, the gap in r²SCAN+rVV10 of a compound of Pb, Bi or Po can be far wider than the real one, as it is in PbTe and Bi₂Te₃.", "With spin–orbit coupling a gap in r²SCAN+rVV10 is usually too narrow, unless the bands are inverted, so it needn't be nearer the real one than the gap without."], "caution": "Some of these results are doubtful; see the notes after them.", "structure": {"cell": {"a": 14.342, "b": 4.415, "c": 8.384, "beta": 112.26}, "sites": [["K", "4i", 0.4722, 0, 0.2861], ["Pb", "4i", 0.2176, 0, 0.2878], ["Te", "2a", 0, 0, 0], ["S", "4i", 0.1462, 0, 0.5363]], "relaxed_in": "r²SCAN+rVV10", "starting_structure": "a calculated one from the Alexandria database"}, "values": {"r²SCAN_gap_without_the_coupling_eV": 1.07, "r²SCAN_gap_with_the_coupling_eV": 0.7, "valence_top_at": "zone-boundary point k = (0, 0, 0.5)", "conduction_bottom_at": "zone-boundary point k = (0, 0, 0.5)", "valence_spin_splitting_meV": 0, "valence_spin_splitting_coefficient_α_eV_Å": 0, "conduction_spin_splitting_meV": 0, "conduction_spin_splitting_coefficient_α_eV_Å": 0}, "ground_state": {"method": "r²SCAN+rVV10", "program": "dft", "energy_above_hull_meV_per_atom": 134, "magnetic_order": "none"}, "notes_on_the_results": {"notes": ["In so narrow a gap the coupling may have inverted the bands, which this calculation doesn't check.", "Without the coupling, the conduction edge at the zone-boundary point k = (0, 0, 0.5) has three levels within 1.49 eV. With it, the second pair of levels there lies 898 meV higher than the first, and the third 2.01 eV higher. The closest fit to one threefold level has a split-off energy of 1.05 eV. That doesn't count as a value, since levels so far apart may be unrelated, and fit by chance.", "Without the coupling, the valence edge isn't a threefold level that lies clear of the other bands, so it gets no split-off energy."]}, "run_times": {"this_property": ["r²SCAN single point, 2 runs (7 atoms): 8 s (45 k-points) and 15 s (200 k-points) on 4 vCPUs (Intel Xeon).", "r²SCAN single point with band energies, 2 runs (7 atoms, 45 k-points): 15 s (bands at 99 k-points) and 20 s (bands at 31 k-points) on 4 vCPUs (Intel Xeon).", "r²SCAN+SOC single point with band energies (7 atoms, 45 k-points, with a search for the band edges over many further k-points): 10 s on 16 vCPUs (Intel Xeon).", "Together these used 6.5 vCPU-minutes."]}}